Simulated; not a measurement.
{"formula": "PtAlSn", "space_group": "F-43m", "property": "Bader charges", "method": {"name": "r²SCAN, with Bader's analysis of the density", "program": "our DFT code", "known_error": "In our tests on over 100 crystals, our DFT code's and VASP's mean charges of an element differed by 0.01 e in the median, and by about 0.3 e at most, in perchlorates, where our DFT code's match a calculation with all the electrons."}, "notes": ["A Bader charge is not an oxidation state: in a salt it's usually smaller, and in an alloy it also counts how the atoms share the space.", "Our own script averages the atoms' charges, and gives any maximum of the density on a bond between two like atoms of a non-metal or metalloid to those atoms.", "Electrons between the atoms, as in an electride, count as an atom's unless the density has a maximum there.", "The values leave out spin–orbit coupling.", "The remaining notes are on the crystal's structure and ground state.", "r²SCAN puts grey tin, the reference for Sn, about 0.1 eV per atom too far below white tin, the metal (against the real difference in Mehl et al., arXiv:2010.07168). So a metal's formation energy can be about 0.1 eV too high for each Sn atom, as our fit to measured intermetallics also finds, with a wide scatter. That changes its energy above the hull only where elemental Sn is a competing phase."], "structure": {"cell": {"a": 6.167}, "sites": [["Pt", "4a", 0, 0, 0], ["Al", "4c", 0.25, 0.25, 0.25], ["Sn", "4d", 0.75, 0.75, 0.75]], "relaxed_in": "r²SCAN", "starting_structure": "a calculated one from the Alexandria database"}, "values": {"mean_charges_e": {"Pt": -2.53, "Al": 1.9, "Sn": 0.63}, "mean_basin_volumes_Å3": {"Pt": 30.6, "Al": 7.8, "Sn": 20.2}}, "ground_state": {"method": "r²SCAN", "program": "our DFT code", "energy_above_hull_meV_per_atom": 45, "magnetic_order": "none"}, "run_times": {"this_property": ["Our DFT code, r²SCAN single point with Bader charges (3 atoms, 15×15×15 k-mesh): 8 s on 4 vCPUs (AMD EPYC)."]}}